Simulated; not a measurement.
{"formula": "LuSb2O4I", "space_group": "P4/mmm", "property": "band gap", "method": {"name": "HSE06, without phonons or spin–orbit coupling, but for the values that name the coupling", "program": "dft", "known_error": "In our tests on 31 oxides and halides of Zn, Cd, Ga, In, Ge, Sn or Sb, HSE06's gap was nearly always narrower than the measured one, by 0.55 eV on average."}, "notes": ["The change that spin–orbit coupling makes to the gap is from HSE06 made self-consistent with it."], "values": {"band_gap_eV": 1.44, "gap_type": "indirect", "valence_top_at": "X", "conduction_bottom_at": "Γ", "least_direct_gap_eV": 2.09, "least_direct_gap_at": "Γ", "band_gap_with_spin_orbit_eV": 1.3, "least_direct_gap_with_spin_orbit_eV": 1.7}, "structure": {"cell": {"a": 3.79, "c": 9.497}, "sites": [["Lu", "1a", 0, 0, 0], ["Sb", "2h", 0.5, 0.5, 0.2525], ["O", "4i", 0, 0.5, 0.1429], ["I", "1b", 0, 0, 0.5]], "relaxed_in": "r²SCAN", "starting_structure": "a calculated one from the Alexandria database"}, "ground_state": {"method": "r²SCAN", "program": "dft", "energy_above_hull_meV_per_atom": 19, "band_gap_eV": 1.03, "band_gap_with_spin_orbit_eV": 0.91, "magnetic_order": "none"}, "run_times": {"this_property": ["HSE06 single point with band energies, 2 runs (8 atoms): 7 s (36 k-points, bands at 1 k-point) and 12 s (147 k-points, bands at 3 k-points) on 16 vCPUs (Intel Xeon).", "HSE06+SOC single point with band energies (8 atoms, 36 k-points, bands at 1 k-point): 47 s on 16 vCPUs (Intel Xeon).", "Together these used 18 vCPU-minutes."]}}